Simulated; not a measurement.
{"formula": "BaReH9", "space_group": "P6_3/mmc", "property": "refractive index and optical absorption", "method": {"name": "r²SCAN by independent particles, moved to HSE06's gap, without excitons, local fields, phonons or spin–orbit coupling", "program": "dft", "known_error": "In our tests on 54 crystals with direct gaps over 1.2 eV, it missed the refractive index measured below the gap by 3% on average, while Abbe numbers were about a quarter too high, and absorption near the edge was often only half the measured."}, "notes": ["If p, d or f levels of Re form a band edge, spin–orbit coupling mixes them, which can brighten a weak or forbidden transition, though not one that parity forbids, and can shrink the spread between polarisations.", "The remaining notes are on the crystal's structure and ground state.", "The gap in r²SCAN is typically 20 to 30% too narrow, by our tests.", "With spin–orbit coupling a gap in r²SCAN is usually too narrow, so it needn't be nearer the real one than the gap without."], "caution": "Some of these results are doubtful; see the notes after them.", "values": {"refractive_index_at_long_wavelengths": 1.92, "electronic_permittivity": 3.69, "refractive_index_at_589_nm": 1.96, "refractive_index_at_589_nm_by_polarisation": {"across c": 1.94, "along c": 2.0}, "birefringence_at_long_wavelengths": 0.047, "birefringence_at_589_nm": 0.053, "abbe_number": 34, "onset_of_direct_absorption_at_1_per_μm_eV": 5.53, "onset_above_band_gap_eV": 0.5, "onset_of_direct_absorption_at_10_per_μm_eV": 5.97, "direct_absorption_at_589_nm_per_μm": 0, "efficiency_of_an_ideal_solar_cell_0.5_μm_thick_by_direct_absorption_percent": 0.0}, "structure": {"cell": {"a": 5.202, "c": 9.664}, "sites": [["Ba", "2a", 0, 0, 0], ["Re", "2c", "1/3", "2/3", 0.25], ["H", "6h", 0.1493, 0.2986, 0.25], ["H", "12k", 0.4672, 0.9344, 0.1262]], "relaxed_in": "r²SCAN", "starting_structure": "a calculated one from the Materials Project"}, "ground_state": {"method": "r²SCAN", "program": "dft", "energy_above_hull_meV_per_atom": 0, "magnetic_order": "none"}, "notes_on_the_results": {"notes": ["Every transition is moved up by 0.70 eV, which makes the least direct gap 5.03 eV, as in HSE06. That is also its band gap.", "The transition across r²SCAN's least direct gap, at Γ, is forbidden or nearly so: its Kane energy 2|p|²/m is under 0.01 eV. The first transition at that point whose mean Kane energy is 1 eV or more lies 1.16 eV higher.", "Direct absorption that is under 1 per μm, but can still matter in a thick piece, begins at the least direct gap of 5.03 eV.", "Some polarisation reaches 1 per μm at 5.47 eV, and at 5.71 eV all of them do, a spread of 0.24 eV. By axis, it is first reached at 5.71 eV across c and 5.47 eV along c.", "Up to 12 eV, the mean ε₂, smoothed, has peaks of 5.6 at 6.9 eV, 6.0 at 8.8 eV and 5.0 at 10.0 eV.", "Spin–orbit coupling, which is left out, narrows the least direct gap by 0.28 eV, and may move the onsets by as much.", "The onsets share the error of HSE06's gap. In our tests on crystals other than halides to which it gave 4 to 6 eV, HSE06 missed 14 measured band gaps by 0.4 eV on average, nearly always too narrow, and 28 edges of absorption by as much, either way."]}, "run_times": {"this_property": ["HSE06 single point with band energies (22 atoms, 32 k-points, bands at 1 k-point): 14 s on 16 vCPUs (AMD EPYC).", "r²SCAN single point with independent-particle optics, 2 runs (22 atoms, 81 k-points): 10 s (1 k-point for the optics, 55 empty bands) and 2.5 min (75 empty bands) on 4 vCPUs (AMD EPYC).", "Together these used 14 vCPU-minutes."]}}